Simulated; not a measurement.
{"formula": "YPt2Sn2", "space_group": "P4/nmm", "property": "Bader charges", "method": {"name": "r²SCAN, with Bader's analysis of the density", "program": "our DFT code", "known_error": "In our tests on over 100 crystals, our DFT code's and VASP's mean charges of an element differed by 0.01 e in the median, and by about 0.3 e at most, in perchlorates, where our DFT code's match a calculation with all the electrons."}, "notes": ["Sites are numbered by element in the order of the structure's list, and are given only where an element's atoms differ by 0.05 e or more.", "A Bader charge is not an oxidation state: in a salt it's usually smaller, and in an alloy it also counts how the atoms share the space.", "Our own script averages the atoms' charges, and gives any maximum of the density on a bond between two like atoms of a non-metal or metalloid to those atoms.", "Electrons between the atoms, as in an electride, count as an atom's unless the density has a maximum there.", "The values leave out spin–orbit coupling."], "caution": "The crystal's structure or ground state is in some doubt; see the notes after the results.", "structure": {"origin_choice": 2, "cell": {"a": 4.466, "c": 10.906}, "sites": [["Y", "2c", 0.25, 0.25, 0.2326], ["Pt", "2a", 0.75, 0.25, 0], ["Pt", "2c", 0.25, 0.25, 0.6339], ["Sn", "2b", 0.75, 0.25, 0.5], ["Sn", "2c", 0.25, 0.25, 0.8687]], "relaxed_in": "r²SCAN", "starting_structure": "a calculated one from the Open Quantum Materials Database"}, "values": {"mean_charges_e": {"Y": 1.81, "Pt": -1.41, "Sn": 0.5}, "charges_of_unlike_sites_e": {"Pt1": -1.17, "Pt2": -1.64, "Sn1": 0.57, "Sn2": 0.44}, "mean_basin_volumes_Å3": {"Y": 17.3, "Pt": 25.9, "Sn": 19.8}}, "ground_state": {"method": "r²SCAN", "program": "our DFT code", "energy_above_hull_meV_per_atom": 123, "magnetic_order": "none"}, "notes_on_the_results": {"notes": ["The remaining notes are on the crystal's structure and ground state.", "Another structure of this formula, one built by analogy with a form of YPt₂Ge₂, in space group P2_1/m, lies 9 meV per atom below the crystal."]}, "run_times": {"this_property": ["Our DFT code, r²SCAN single point with Bader charges (10 atoms, 384 k-points): 49 s on 4 vCPUs (Intel Xeon)."]}}